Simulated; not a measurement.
{"formula": "FeNi5Cu2", "space_group": "I4/mmm", "property": "orbital make-up of the electronic states", "method": {"name": "r²SCAN, with Löwdin's projections of the states", "program": "our DFT code", "known_error": "In our tests on 61 crystals, our DFT code and VASP agreed within 0.05 eV on a centre and 1 point on a share nine times in ten, but another choice of orbitals often changes a share by 10 to 60% of itself, and typically moves a centre by 0.1 eV, or by 0.3 for an early metal's d and 0.7 for a metal's p."}, "notes": ["Our DFT code projects the states on free atoms' orbitals, made orthogonal by Löwdin's method, and our own script averages over energy, so counts and shares are approximate.", "A shell's centre is the mean energy of the middle 80% of its filled states, over all its element's atoms, and its marks are the means around their 10% and 90% points. Its count includes its share of the bonds, so a formally empty shell has one too.", "Energies are from the Fermi level, and states are counted down to −12 eV. A shell may have gaps between its marks, so its centre is a mean and needn't be a level. Weight in a distant band can pull a mark far out, and the centre too.", "Densities of states are of both spins, and are converged to about 5%, except beside narrow peaks and in dips. Those at the Fermi level are averaged over about 0.1 eV, so beside a steep edge they take in its tail.", "The rest of the states lies in shells that aren't named, such as most elements' outer s, or in no orbital, as between the atoms. Most metals' empty p shells aren't projected on, so their neighbours' counts and shares take in part of that weight.", "The remaining notes are on the crystal's structure and ground state.", "r²SCAN puts the magnetic metals Cr, Fe and Co too low in energy beside many of their compounds, so one that has been made can seem unstable, most of all where that element is among its competing phases.", "r²SCAN can give a metal moments that are too large, or that the real one lacks, and can choose the wrong order."], "values": {"filled_shells": {"Fe 3d": {"electrons_per_atom": 6.6, "centre_eV": -3.62, "lower_mark_eV": -5.4, "upper_mark_eV": -1.2}, "Ni 3d": {"electrons_per_atom": 8.8, "centre_eV": -2.18, "lower_mark_eV": -4.2, "upper_mark_eV": -0.8}, "Cu 3d": {"electrons_per_atom": 9.8, "centre_eV": -3.01, "lower_mark_eV": -4.5, "upper_mark_eV": -1.4}}, "states_at_the_fermi_level_per_eV_per_atom": 0.53, "mean_states_per_eV_per_atom_in_ranges_from_the_fermi_level": {"−1.5 to 0 eV": 1.67, "−0.3 to 0 eV": 0.55, "0 to 0.3 eV": 0.66, "0 to 1.5 eV": 0.66}, "shares_at_the_fermi_level_percent": {"Ni 3d": 66, "Cu 3d": 8, "Fe 3d": 7, "the rest": 18}, "states_at_the_fermi_level_per_eV_per_atom_of_its_element": {"Fe 3d": 0.31, "Ni 3d": 0.56, "Cu 3d": 0.17}}, "structure": {"cell": {"a": 3.552, "c": 13.81}, "sites": [["Fe", "2a", 0, 0, 0], ["Ni", "2b", 0, 0, 0.5], ["Ni", "8g", 0, 0.5, 0.1226], ["Cu", "4e", 0, 0, 0.2505]], "relaxed_in": "r²SCAN", "starting_structure": "a calculated one from the Alexandria database"}, "ground_state": {"method": "r²SCAN", "program": "our DFT code", "energy_above_hull_meV_per_atom": 32, "magnetic_order": "ferromagnetic"}, "notes_on_the_results": {"notes": ["Within 1.5 eV of the Fermi level the density of states, per eV and atom and averaged over about 0.1 eV, is highest (2.86) at −1.40 eV. Within 1.5 eV of the Fermi level it is lowest (0.47) at +0.75 eV."]}, "run_times": {"this_property": ["Our DFT code, r²SCAN single point with density of states (8 atoms, 10×10×10 k-mesh, 19×19×19 k-mesh for the density of states, spin-polarised): 66 s on 16 vCPUs (AMD EPYC)."]}}